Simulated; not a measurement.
{"formula": "Rb3U2NpSe6", "space_group": "C2/m", "property": "relaxed structure and formation energy", "method": {"name": "r²SCAN+rVV10", "program": "dft", "known_error": "On compounds of Pa to Cm in our tests, with or without rVV10, it missed over 50 measured formation enthalpies by 0.07 to 0.08 eV per atom and 147 volumes by 2.2% on average."}, "notes": ["A learned potential took the relaxation's first steps, and DFT finished it. No distortion of lower symmetry was looked for, except any that an order of spins or orbitals brings, so the crystal may be unstable against one.", "The values with spin–orbit coupling rest on a further run, with no atom moved and the spins started along c. All the others leave it out. With Pa to Cm we haven't tested the coupling's effect on the formation energy against measurement, and it can differ much between functionals and between programs.", "The hull is built from a list of measured and predicted phases of these elements, in the same method. Most of those were relaxed by a learned potential and then loosely by DFT, which in a few left the potential's cell as it was.", "In our tests the cohesive energies of Th to Cm missed by up to 1 eV per atom.", "A label such as Rb1 counts that element's sites, in the structure's order.", "The formation energy is relative to bcc Rb, α-U, α-Np and trigonal Se.", "Our list of phases has no other structure of this formula, so none was compared.", "A partly filled 5f shell has several states in r²SCAN, and a calculation can end in one that is up to 0.1 eV per atom above the lowest, with another gap and another ranking of the magnetic orders.", "The moments on uranium and neptunium are the spins alone, without the orbital moment, which opposes the spin and is usually as large or larger. The real moments on uranium and neptunium, and their order, may be quite different, or they may vanish.", "Uranium and neptunium have no stable isotopes, so this crystal is radioactive.", "Its band edges weren't searched for again with spin–orbit coupling, so its gap with that may be too wide. Its two gaps alone don't show whether spin–orbit coupling has inverted the bands.", "With spin–orbit coupling a gap in r²SCAN+rVV10 is usually too narrow, unless the bands are inverted, so it needn't be nearer the real one than the gap without.", "r²SCAN+rVV10 can choose the wrong magnetic order, or give one to a crystal that really has none."], "structure": {"cell": {"a": 7.5, "b": 12.975, "c": 8.297, "beta": 107.48}, "sites": [["Rb", "2a", 0, 0, 0], ["Rb", "4g", 0, 0.3335, 0], ["U", "4h", 0, 0.1668, 0.5], ["Np", "2d", 0, 0.5, 0.5], ["Se", "4i", 0.2338, 0, 0.7023], ["Se", "8j", 0.2344, 0.3336, 0.7026]], "relaxed_in": "r²SCAN+rVV10", "before_relaxation": {"source": "a calculated one from the Alexandria database", "space_group": "C2/m", "cell": {"a": 7.38, "b": 12.782, "c": 8.415, "beta": 107}, "sites": [["Rb", "2a", 0, 0, 0], ["Rb", "4g", 0, 0.3341, 0], ["U", "4h", 0, 0.1667, 0.5], ["Np", "2d", 0, 0.5, 0.5], ["Se", "4i", 0.2299, 0, 0.6975], ["Se", "8j", 0.2339, 0.332, 0.6977]]}}, "values": {"formation_energy_eV_per_atom": -1.676, "energy_above_hull_meV_per_atom": 0, "cohesive_energy_eV_per_atom": 4.65, "band_gap_eV": 0.37, "gap_is_direct": false, "least_direct_gap_eV": 0.39, "density_g_per_cm3": 6.22, "volume_Å3_per_atom": 32.09, "magnetic_order": "antiferromagnetic", "kind_of_order_is_decided_in_this_method": true, "net_moment_μB_per_formula_unit": 0.0, "formation_energy_with_spin_orbit_eV_per_atom": -1.639, "band_gap_with_spin_orbit_eV": 0.22, "dimensions_of_bonding": 3, "is_polar": false, "nearest_neighbours_Å": {"Np–Se": 2.97, "U–Se": 2.97, "Rb–Se": 3.43}, "neighbours": {"Rb1": "6 Se at 3.43 Å [RbSe₆ octahedron, angles 78 to 102°]", "Rb2": "6 Se (4 at 3.43 and 2 at 3.44 Å) [RbSe₆ octahedron, angles 78 to 102°]", "U": "6 Se at 2.97 Å [USe₆ octahedron, angles 86 to 94°]", "Np": "6 Se at 2.97 Å [NpSe₆ octahedron, angles 86 to 94°]", "Se1": "2 U at 2.97 Å, 1 Np at 2.97 Å and 3 Rb at 3.43 Å", "Se2": "1 Np at 2.97 Å, 2 U at 2.97 Å and 3 Rb (2 at 3.43 and 1 at 3.44 Å)"}, "lowest_mixture_of_other_formulas": [{"formula": "RbUSe2", "space_group": "R-3m", "share_of_atoms": 0.667, "formation_energy_eV_per_atom": -1.616, "structure_is_from": "Alexandria"}, {"formula": "RbNpSe2", "space_group": "R-3m", "share_of_atoms": 0.333, "formation_energy_eV_per_atom": -1.794, "structure_is_from": "Alexandria"}], "energy_above_that_mixture_meV_per_atom": -1}, "notes_on_the_results": {"notes": ["Through its 6 Se, U shares edges with 3 U and 3 Np. Through its 6 Se, Np shares edges with 6 U. That count leaves out Rb.", "Its gap is called direct or indirect in the zone of the magnetic cell, which is twice as large as the crystal's primitive cell and folds its bands. r²SCAN puts the filled 5f levels of uranium and neptunium too high and the empty ones too low, so the real gap may be much wider than r²SCAN's."]}, "run_times": {"relaxation_and_ground_state": ["The learned potential PET-OMat, first guess at the structure, which DFT may not use (12 atoms): 7 s on 4 vCPUs (AMD EPYC).", "r²SCAN+rVV10 single point, 6 runs (12 atoms, spin-polarised): from 2.8 min (32 k-points, light settings) to 14 min (36 k-points, light settings) on 4 vCPUs (Intel Xeon), summing to 41 min.", "r²SCAN+rVV10 single point, 16 runs (spin-polarised): from 2.0 min (24 atoms, 21 k-points, light settings) to 2.5 h (24 atoms, 60 k-points) on 16 vCPUs, summing to 4.5 h.", "r²SCAN+rVV10 single point, 2 runs (24 atoms, 60 k-points, spin-polarised): 22 to 24 min each on 32 vCPUs (Intel Xeon).", "r²SCAN+rVV10 relaxation, with its SCF unconverged, 3 runs (spin-polarised): from 4.2 min (12 atoms, 100 k-points) to 13 min (24 atoms, 60 k-points) on 16 vCPUs (Intel Xeon), summing to 22 min.", "r²SCAN+rVV10 relaxation (12 atoms, 100 k-points, spin-polarised, 6 steps): 37 min on 16 vCPUs (Intel Xeon).", "r²SCAN+rVV10 relaxation, 2 runs (24 atoms, spin-polarised, 4 steps): 54 min (24 k-points) and 75 min (60 k-points) on 32 vCPUs (Intel Xeon).", "r²SCAN+rVV10 single point, with its SCF unconverged, 2 runs (spin-polarised, light settings): 2.8 min (12 atoms, 42 k-points) and 6.3 min (24 atoms, 16 k-points) on 16 vCPUs (Intel Xeon).", "r²SCAN+rVV10 single point with band energies, 3 runs (24 atoms, spin-polarised): from 39 min (18 k-points, bands at 13 k-points) to 1.7 h (60 k-points, bands at 37 k-points) on 16 vCPUs, summing to 3.7 h.", "r²SCAN+rVV10+SOC single point with band energies, with its SCF unconverged (24 atoms, 18 k-points, bands at 13 k-points): 49 min on 16 vCPUs (Intel Xeon).", "r²SCAN+rVV10+SOC single point with band energies (24 atoms, 18 k-points, bands at 13 k-points): 34 min on 32 vCPUs (AMD EPYC).", "Together these used 276 vCPU-hours."]}}